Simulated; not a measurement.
{"formula": "LiCr5S8", "space_group": "Cm", "property": "relaxed structure and formation energy", "method": {"name": "r²SCAN", "program": "dft", "known_error": "On compounds other than oxides and halides in our tests, it missed measured formation enthalpies by 0.06 eV per atom and volumes by 1.6% on average. Its competing phases and elements may have used any of our builds. Put on one zero, their energies agreed within 0.13 meV per atom in nine of ten, but about one magnetic run in fifty ended in another state."}, "notes": ["A learned potential took the relaxation's first steps, and DFT finished it. No distortion of lower symmetry was looked for, except any that an order of spins or orbitals brings, so the crystal may be unstable against one.", "The hull is built from a list of measured and predicted phases of these elements, in the same method. Most of those were relaxed by a learned potential and then loosely by DFT, which in a few left the potential's cell as it was.", "In our tests the cohesive energies of 22 transition metals missed by 0.4 eV per atom on average, and a compound carries its elements' errors in proportion.", "A label such as Cr1 counts that element's sites, in the structure's order.", "The formation energy is relative to bcc Li, antiferromagnetic bcc Cr and orthorhombic S₈.", "Its gap is called direct or indirect in the zone of the magnetic cell, which is twice as large as the crystal's primitive cell and folds its bands.", "r²SCAN can choose the wrong magnetic order, or give one to a crystal that really has none."], "caution": "Some of these results are doubtful; see the notes after them.", "values": {"formation_energy_eV_per_atom": -1.085, "energy_above_hull_meV_per_atom": 32, "cohesive_energy_eV_per_atom": 4.13, "band_gap_eV": 1.33, "gap_is_direct": false, "least_direct_gap_eV": 1.4, "density_g_per_cm3": 3.3, "volume_Å3_per_atom": 18.79, "magnetic_order": "antiferromagnetic", "kind_of_order_is_decided_in_this_method": true, "net_moment_μB_per_formula_unit": 0.0, "dimensions_of_bonding": 3, "is_polar": true, "nearest_neighbours_Å": {"Cr–S": 2.34, "Li–S": 2.54}, "neighbours": {"Li": "5 S (2 at 2.54, 2 at 2.55 and 1 at 2.80 Å) [LiS₅ square pyramid]", "Cr1, Cr2, Cr4 and Cr5": "6 S at 2.34 to 2.53 Å and 1 Cr at 2.94 to 3.00 Å [CrS₆ octahedron, angles 85 to 97°]", "Cr3": "6 S (4 at 2.38, 1 at 2.39 and 1 at 2.44 Å) [CrS₆ octahedron, angles 87 to 94°]", "S1": "5 Cr (1 at 2.46, 2 at 2.52 and 2 at 2.53 Å) and 1 Li at 2.80 Å", "S2 and S3": "3 Cr at 2.34 to 2.39 Å", "S4 and S5": "3 Cr at 2.37 to 2.44 Å and 2 Li at 2.54 to 2.55 Å", "S6": "5 Cr (1 at 2.46, 2 at 2.48 and 2 at 2.50 Å)", "S7 and S8": "4 Cr at 2.36 to 2.44 Å"}, "shortest_distances_of_other_pairs_Å": {"Li–Cr": 2.97, "Li–Li": 3.46}, "lowest_mixture_of_other_formulas": [{"formula": "Cr2S3", "space_group": "R-3", "share_of_atoms": 0.714, "formation_energy_eV_per_atom": -1.044, "structure_is_from": "the Materials Project"}, {"formula": "LiCrS2", "space_group": "P-3m1", "share_of_atoms": 0.286, "formation_energy_eV_per_atom": -1.299, "structure_is_from": "the Materials Project"}], "energy_above_that_mixture_meV_per_atom": 32}, "structure": {"cell": {"a": 18.013, "b": 3.463, "c": 8.745, "beta": 105.28}, "sites": [["Li", "2a", 0, 0, 0], ["Cr", "2a", 0.0471, 0, 0.3519], ["Cr", "2a", 0.0928, 0, 0.7001], ["Cr", "2a", 0.3879, 0, 0.3666], ["Cr", "2a", 0.6844, 0, 0.0333], ["Cr", "2a", 0.7291, 0, 0.3885], ["S", "2a", 0.1475, 0, 0.2089], ["S", "2a", 0.2154, 0, 0.8795], ["S", "2a", 0.3022, 0, 0.5335], ["S", "2a", 0.4748, 0, 0.1941], ["S", "2a", 0.5593, 0, 0.8552], ["S", "2a", 0.6267, 0, 0.5266], ["S", "2a", 0.8115, 0, 0.2173], ["S", "2a", 0.9637, 0, 0.5193]], "relaxed_in": "r²SCAN", "before_relaxation": {"source": "a calculated one from the Alexandria database", "space_group": "Cm", "cell": {"a": 18.136, "b": 3.468, "c": 8.771, "beta": 105.48}, "sites": [["Li", "2a", 0, 0, 0], ["Cr", "2a", 0.0408, 0, 0.3397], ["Cr", "2a", 0.0855, 0, 0.6951], ["Cr", "2a", 0.3796, 0, 0.3608], ["Cr", "2a", 0.6786, 0, 0.0251], ["Cr", "2a", 0.7242, 0, 0.3896], ["S", "2a", 0.1426, 0, 0.2039], ["S", "2a", 0.2083, 0, 0.8723], ["S", "2a", 0.297, 0, 0.5311], ["S", "2a", 0.4672, 0, 0.1881], ["S", "2a", 0.5528, 0, 0.8487], ["S", "2a", 0.6203, 0, 0.5199], ["S", "2a", 0.8029, 0, 0.2128], ["S", "2a", 0.9582, 0, 0.506]]}}, "notes_on_the_results": {"notes": ["Through its 5 S, Li shares a face with 1 Cr, edges with 2 Li and 3 Cr, and corners with 8 Cr. Through its 6 S, each Cr shares faces with 0 to 1 Li and 0 to 1 Cr, edges with 0 to 2 Li and 4 to 6 Cr, and corners with 0 to 2 Li and 4 to 6 Cr (Cr–S–Cr 130 to 132°).", "An estimate puts this formula's other structure higher. It rests on a stored DFT result in the DFT code's r²SCAN.", "Without a U, the gap in r²SCAN of a compound with moments on an open d shell can be several times too narrow."]}, "run_times": {"relaxation_and_ground_state": ["The learned potential PET-OMat, first guess at the structure, which DFT may not use (14 atoms): 11 s on 4 vCPUs (AMD EPYC).", "r²SCAN single point, 46 runs: from 10 s (14 atoms, 24 k-points, light settings) to 36 s (14 atoms, 60 k-points, spin-polarised) on 4 vCPUs (Intel Xeon), summing to 16 min.", "r²SCAN single point, 5 runs (spin-polarised): from 12 s (28 atoms, 18 k-points, light settings) to 2.1 min (28 atoms, 96 k-points) on 16 vCPUs, summing to 3.9 min.", "r²SCAN relaxation, 5 runs (spin-polarised): from 9 s (14 atoms, 40 k-points, 6 steps) to 66 s (28 atoms, 40 k-points, 6 steps) on 16 vCPUs, summing to 2.1 min.", "r²SCAN single point with band energies, 3 runs (28 atoms, 96 k-points, spin-polarised): from 43 s (bands at 15 k-points) to 88 s (bands at 36 k-points) on 16 vCPUs, summing to 3.0 min.", "Together these used 3.5 vCPU-hours."]}}